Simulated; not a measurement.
{"fragment": "chain-C6", "formula": "C6", "abbreviations": {"chain-C6": "a chain of bare carbon atoms, C6"}, "face": "C54-TiSi₂(111)", "about": "Part of a survey of atoms and small clusters of C, B, Si and P, some with N or O, which a precursor or co-reactant might leave in the thermal atomic layer deposition of TiSi2 on itself. The slab was cut from the crystal at rev-vdW-DF2's lattice (a = 4.805, b = 8.267, c = 8.541 Å), and is 6.9 Å thick, with its lowest 42% of atoms held and Si outermost. In rev-vdW-DF2 it had the lowest surface energy of 26 endings of 9 low-index faces that aren't polar, each in its smallest cell, at chemical potentials midway between those of the film's equilibria with its two neighbouring solids. In rev-vdW-DF2's tests of this slab with Cl, CO and an adatom, a finer k-mesh than the energies' moved an energy of adsorption by up to 0.01 eV (1.1%), a wider cell (where the site was the same) by 0.006 eV (0.5%), and more held layers by 0.04 eV (3.5%), where the percentages are of those energies' mean size. The film is taken to be this form of the crystal, though it may grow in another, or be amorphous.", "method": "Plane-wave PAW DFT. rev-vdW-DF2 made the structures and vibrations, from starts that learned potentials proposed, and r²SCAN+rVV10, optB88-vdW and RPBE are single points on those structures. optB88-vdW is close kin to rev-vdW-DF2, so their agreement shows little, and RPBE has no dispersion, so it binds large fragments too weakly. A star marks what is adsorbed. Each fragment is alone in its cell on a clean face, where a film that grows is crowded and rough. Energies are electronic, with no zero-point energy unless they say so. The slab is Ti24Si48, with its lowest 30 atoms held, in a cell of 1.36 nm² by 20 Å, with a dipole correction. Its k-mesh is 2×2 shifted for structures and 3×3 for energies, which are extrapolated from a Gaussian smearing of 0.2 eV. Each energy had a search for lower electronic states. rev-vdW-DF2's also tested for a magnet, and the other methods have spin only where it found one. Free molecules and solids were relaxed in rev-vdW-DF2 too, in cells and meshes of their own, and each method has one cutoff for them and the slab. Atoms count as bonded within 1.22 times the sum of their covalent radii plus 0.1 Å, and hollows of different stacking aren't told apart. Wavenumbers are with the slab held still, so by the reduced mass the stretch of a bond to one of its atoms is too low, by up to about half where that atom is much the lighter.", "search": "The learned potential PET-MAD relaxed 112 starts, which were made by docking it at random sites. It then tried 96 changes to the lowest. Another learned potential relaxed 144 more starts. DFT relaxed 5 of the proposed structures.", "known_errors": ["Against 9 binding energies of H, O and small molecules on Ru, Rh and Ir, derived from measurements, the mean absolute error was 0.33 eV (29% of the mean size) in rev-vdW-DF2, 0.49 (43%) in r²SCAN+rVV10, 0.33 (29%) in optB88-vdW and 0.29 (25%) in RPBE. In rev-vdW-DF2, all of them were too strong. RPBE's error is mostly that of NH₃ and two alkanes, which it binds too weakly or not at all. In rev-vdW-DF2, 7 differences between them of over 0.2 eV (0.61 on average) were 25% off, and 100% had the right sign. So rev-vdW-DF2 missed our pass mark (0.2 eV and 25%, with differences under 50% off and 85% right in sign). Trends between faces are barely tested. No measured case had a halogen, a precursor or a large ligand, or was on Mo or a compound.", "No measured case had B, Si, P, a bare cluster or a C–C scission, and the error in an energy of formation grows with each atom.", "A random 75 early fragments were searched again, about three times as hard and from another seed. In rev-vdW-DF2 that found a state over 0.1 eV lower (3% of a mean formation energy) in 6 of them, by at most 0.8 eV. The larger ones among them had had about 50 to 65 starts on PET-MAD, where later ones have 112."], "formation_energy_eV": {"reaction": "6 CH4(g) → chain-C6* + 12 H2(g)", "rev-vdW-DF2": 9.79, "r²SCAN+rVV10": 11.24, "optB88-vdW": 9.84, "RPBE": 11.86, "range": "2.07 eV, 19% of their mean size (1.45 eV without RPBE)", "signs": "agree"}, "formation_energy_per_atom_eV": {"rev-vdW-DF2": 1.63, "r²SCAN+rVV10": 1.87, "optB88-vdW": 1.64, "RPBE": 1.98}, "in_rev-vdW-DF2": {"bonded": "C to 2 Si and 1 Ti; C to 1 Si and 1 Ti (×2); C to 1 Si and 2 Ti (×2); C to 2 Si and 3 Ti", "bonds_to_the_slab_Å": {"C1–Si(s)": [1.88, 1.93], "C1–Ti(s)": [2.25], "C2–Si(s)": [1.93], "C2–Ti(s)": [2.16], "C3–Si(s)": [1.88], "C3–Ti(s)": [2.27], "C4–Si(s)": [1.96], "C4–Ti(s)": [2.54, 2.59], "C5–Si(s)": [2.03], "C5–Ti(s)": [2.18, 2.4], "C6–Si(s)": [1.9, 2.32], "C6–Ti(s)": [2.17, 2.28, 2.38]}, "own_bonds_Å": {"C1–C2": 1.45, "C2–C3": 1.45, "C3–C4": 1.46, "C4–C5": 1.45, "C5–C6": 1.45}, "bader_charge_e": -5.93, "bader_charges_e": {"C1": -1.49, "C2": -0.76, "C3": -0.79, "C4": -0.72, "C5": -0.79, "C6": -1.37}, "work_function_eV": {"clean": 4.68, "with_it": 4.8}, "d_band_centre_of_the_bonded_atoms_when_clean_eV": 1.11, "largest_move_of_a_slab_atom_Å": 0.92, "wavenumbers_cm-1": "286 329 361 380 440 475 502 523 601 640 651 699 801 972 1045 1090 1166 1214", "poses_and_their_eV_above_it_on_the_structures_mesh": [["C to 2 Si and 1 Ti; C to 1 Si and 1 Ti (×2); C to 1 Si and 2 Ti (×2); C to 2 Si and 3 Ti", 0.0], ["C to 1 Si and 2 Ti (×2); C to 1 Si and 1 Ti (×4)", 0.13], ["C to 2 Si and 1 Ti; C to 1 Si and 1 Ti (×4); C to 2 Si and 2 Ti", 0.13], ["C to 1 Si and 2 Ti (×2); C to 1 Si and 1 Ti (×4)", 0.24], ["C to 2 Si and 2 Ti (×2); C to 1 Si and 2 Ti; C to 1 Si and 1 Ti (×3)", 0.28]], "structure_Å": "C1 0.00 0.00 0.83; C2 -0.15 1.44 0.93; C3 -1.46 1.97 0.63; C4 -2.49 0.97 0.38; C5 -3.88 1.23 0.06; C6 -4.38 2.54 -0.30; Ti(s) -0.47 0.97 -1.15; Si(s) 1.39 -0.64 -0.26; Si(s) -1.70 -0.83 0.44; Si(s) 1.14 2.68 0.21; Si(s) -1.41 3.43 -0.55; Ti(s) -3.27 1.73 -1.97; Ti(s) -6.10 1.16 -0.87; Si(s) -4.33 -0.58 -0.75; Si(s) -5.38 3.23 -2.28; Ti(s) -3.53 4.66 -0.98; Si(s) -5.58 3.81 0.46"}, "notes_on_the_results": {"doubts": ["It moves an atom of the slab by 0.92 Å, so it doesn't simply lie on the face as that was cut."]}, "run_times": ["a search for a fragment's poses with the learned potential PET-MAD (78 atoms): 663 s on 16 vCPUs (Intel Xeon).", "relaxations with a learned potential, and not DFT (78 atoms): 15 s on one shared H100.", "rev-vdW-DF2 relaxation of a slab, 6 runs (72 to 78 atoms): 25 to 169 s each on 16 vCPUs (AMD EPYC, Intel Xeon).", "rev-vdW-DF2 single point on a slab, with a search for lower electronic states, 3 runs (72 to 78 atoms): 29 to 251 s each on 16 vCPUs (AMD EPYC).", "r²SCAN+rVV10 single point on a slab, with a search for lower electronic states, 2 runs (72 to 78 atoms): 90 to 100 s each on 16 vCPUs (AMD EPYC).", "optB88-vdW single point on a slab, with a search for lower electronic states, 2 runs (72 to 78 atoms): 30 to 51 s each on 16 vCPUs (AMD EPYC, Intel Xeon).", "RPBE single point on a slab, with a search for lower electronic states, 2 runs (72 to 78 atoms): 27 to 31 s each on 16 vCPUs (AMD EPYC).", "rev-vdW-DF2 force constants of an adsorbate by finite differences in the DFT code (78 atoms): 1,055 s on 16 vCPUs (Intel Xeon)."]}